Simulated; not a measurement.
{"formula": "Ag2CuF4", "space_group": "Cmmm", "property": "relaxed structure and formation energy", "method": {"name": "r²SCAN+U (U = 3 eV on Cu)", "program": "dft", "known_error": "On oxides, oxysalts and halides of mono- and divalent Cu in our tests, each left out of the fit of its elements' energies, it missed measured formation enthalpies by 0.02 eV per atom on average. Its competing phases and elements may have used one too. Put on one zero, their energies agreed within 0.13 meV per atom in nine of ten, but about one magnetic run in fifty ended in another state."}, "notes": ["A learned potential took the relaxation's first steps, and DFT finished it. No distortion of lower symmetry was looked for, except any that an order of spins or orbitals brings, so the crystal may be unstable against one.", "The hull is built from a list of measured and predicted phases of these elements, in the same method. Most of those were relaxed by a learned potential and then loosely by DFT, which in a few left the potential's cell as it was.", "The energies of the metals with a U, and of O₂, F₂ and Cl₂, each have a shift that is fitted to measured formation enthalpies.", "A label such as F1 counts that element's sites, in the structure's order.", "The formation energy is relative to fcc Ag, Cu's fitted energy and F₂'s fitted energy.", "In our tests on five chlorides and bromides, the gap in r²SCAN with a U was up to 1.5 eV too narrow. We have tested no fluoride, whose gap may be several eV too narrow.", "r²SCAN+U can choose the wrong magnetic order, or give one to a crystal that really has none.", "Where Cu is beyond divalent, the gap and the moments can be false: r²SCAN with a U gave both to LaCuO₃, whose films are paramagnetic metals (Wang et al., arXiv:2504.07369, 2025)."], "caution": "Some of these results are doubtful; see the notes after them.", "structure": {"cell": {"a": 7.724, "b": 9.223, "c": 3.148}, "sites": [["Ag", "4e", 0.25, 0.25, 0], ["Cu", "2c", 0.5, 0, 0.5], ["F", "4g", 0.3192, 0, 0], ["F", "4j", 0, 0.2954, 0.5]], "relaxed_in": "r²SCAN+U (U = 3 eV on Cu)", "before_relaxation": {"source": "a calculated one from the Alexandria database", "space_group": "Cmmm", "cell": {"a": 7.769, "b": 9.316, "c": 3.275}, "sites": [["Ag", "4e", 0.25, 0.25, 0], ["Cu", "2c", 0.5, 0, 0.5], ["F", "4g", 0.321, 0, 0], ["F", "4j", 0, 0.2944, 0.5]]}}, "values": {"formation_energy_eV_per_atom": -1.437, "energy_above_hull_meV_per_atom": 54, "band_gap_eV": 1.3, "gap_is_direct": false, "least_direct_gap_eV": 1.42, "density_g_per_cm3": 5.26, "volume_Å3_per_atom": 16.02, "magnetic_order": "ferromagnetic", "kind_of_order_is_decided_in_this_method": false, "net_moment_μB_per_formula_unit": 1.0, "dimensions_of_bonding": 3, "is_polar": false, "nearest_neighbours_Å": {"Cu–F": 1.89, "Ag–F": 2.37}, "neighbours": {"Ag": "6 F (2 at 2.37 and 4 at 2.53 Å) and 2 Ag at 3.15 Å", "Cu": "6 F (2 at 1.89 and 4 at 2.10 Å) [CuF₆ octahedron, uneven bonds, angles 83 to 97°]", "F1": "2 Cu at 2.10 Å (97° apart) and 2 Ag at 2.37 Å", "F2": "1 Cu at 1.89 Å and 4 Ag at 2.53 Å"}, "shortest_distances_of_other_pairs_Å": {"Cu–Cu": 3.15, "Ag–Cu": 3.39}, "lowest_mixture_of_other_formulas": [{"formula": "AgCuF3", "space_group": "P-1", "share_of_atoms": 0.714, "formation_energy_eV_per_atom": -1.607, "structure_is_from": "the Materials Project"}, {"formula": "AgF", "space_group": "P6_3/mmc", "share_of_atoms": 0.286, "formation_energy_eV_per_atom": -1.169, "structure_is_from": "our own calculations"}], "energy_above_that_mixture_meV_per_atom": 45}, "notes_on_the_results": {"notes": ["Another state ties with parallel spins, which are shown by convention.", "The lowest orders that were compared lie within 1 meV per magnetic atom of each other, so in this method the crystal would order only below about 10 K, if at all, unless other pairs of spins couple more strongly.", "The crystal lies 54 meV per atom above another structure of this formula, one from our own calculations in space group P2_1/c. That structure has a formation energy of −1.491 eV per atom and 13.2 Å³ per atom, and is listed with 14 atoms in its primitive cell. On its own mesh of k-points, that structure's gap is 1.5 eV in r²SCAN+U (a full calculation may find another magnetic order, and a gap that differs by about 1 eV).", "The AgF in the mixture lies 20 meV per atom below a measured form, which is in space group Fm-3m (COD 9008598).", "The relaxed crystal is itself among the listed phases, one from Alexandria.", "The magnetic order is undecided, since the lowest states are too close to rank with confidence.", "Occupations of the d shells' natural orbitals, out of 1 for each spin, with U = 3 eV on Cu: Cu, majority 1.00 × 4, 0.99 and minority 1.00 × 4, 0.20.", "The electrons with a U may settle in several states, and this is the lowest that a search found in this cell.", "The band gap is indirect, from the zone-boundary point k = (0, 1, 0.5) to Γ. Both edges of the gap belong to the minority spin. The least direct gap within one spin lies at Γ. Here k is in the reciprocal axes of the conventional cell."]}, "run_times": {"relaxation_and_ground_state": ["The learned potential PET-MAD, first guess at the structure, which DFT may not use (7 atoms): 11 s on 4 vCPUs (Intel Xeon).", "r²SCAN+U single point, 18 runs: from 8 s (7 atoms, 80 k-points, spin-polarised) to 35 s (28 atoms, 18 k-points, spin-polarised, light settings) on 4 vCPUs (AMD EPYC), summing to 4.1 min.", "r²SCAN+U single point (14 atoms, 162 k-points, spin-polarised): 15 s on 16 vCPUs (AMD EPYC).", "r²SCAN+U search for the lowest filling of the orbitals, 2 runs (7 atoms, 45 k-points, spin-polarised, light settings): 7 s each on 4 vCPUs (AMD EPYC).", "r²SCAN+U relaxation (7 atoms, 80 k-points, spin-polarised, 6 steps): 21 s on 4 vCPUs (AMD EPYC).", "r²SCAN+U single point with band energies (7 atoms, 324 k-points, bands at 103 k-points, spin-polarised): 15 s on 16 vCPUs (AMD EPYC).", "r²SCAN+U single point with band energies (7 atoms, 324 k-points, bands at 8 k-points, spin-polarised): 16 s on 4 vCPUs (AMD EPYC).", "Together these used 29 vCPU-minutes."]}}